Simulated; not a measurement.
{"formula": "CaSn4Te5", "space_group": "Immm", "property": "refractive index and optical absorption", "method": {"name": "r²SCAN+rVV10 by independent particles, moved to HSE06's gap, without excitons, local fields, phonons or spin–orbit coupling", "program": "dft", "known_error": "In our test on PbTe, whose gap spin–orbit coupling nearly closes, this method falsely made it a solar cell of 28% efficiency."}, "notes": ["If p, d or f levels of Te form a band edge, spin–orbit coupling mixes them, which can shrink the spread between polarisations.", "Coordinates of k are in the reciprocal axes of the conventional cell.", "The remaining notes are on the crystal's structure and ground state.", "The ground state's two gaps alone don't show whether spin–orbit coupling has inverted the bands.", "With spin–orbit coupling a gap in r²SCAN+rVV10 is usually too narrow, unless the bands are inverted, so it needn't be nearer the real one than the gap without."], "caution": "Some of these results are doubtful; see the notes after them.", "values": {"refractive_index_at_long_wavelengths": 5.3, "electronic_permittivity": 28.1, "refractive_index_at_589_nm": 3.6, "refractive_index_at_589_nm_by_polarisation": {"along a": 3.76, "along b": 3.08, "along c": 4.13}, "birefringence_at_long_wavelengths": 0.825, "birefringence_at_589_nm": 1.046, "abbe_number": null, "onset_of_direct_absorption_at_1_per_μm_eV": 0.77, "onset_above_band_gap_eV": 0.15, "onset_of_direct_absorption_at_10_per_μm_eV": 1.12, "direct_absorption_at_589_nm_per_μm": 100, "efficiency_of_an_ideal_solar_cell_0.5_μm_thick_by_direct_absorption_percent": 18.3}, "structure": {"cell": {"a": 4.485, "b": 6.333, "c": 22.481}, "sites": [["Ca", "2a", 0, 0, 0], ["Sn", "4i", 0, 0, 0.2009], ["Sn", "4i", 0, 0, 0.3999], ["Te", "2d", 0.5, 0, 0.5], ["Te", "4j", 0.5, 0, 0.1003], ["Te", "4j", 0.5, 0, 0.3005]], "relaxed_in": "r²SCAN+rVV10", "starting_structure": "a calculated one from the Alexandria database"}, "ground_state": {"method": "r²SCAN+rVV10", "program": "dft", "energy_above_hull_meV_per_atom": 19, "magnetic_order": "none"}, "notes_on_the_results": {"notes": ["Spin–orbit coupling takes much of HSE06's least direct gap, so this spectrum, which lacks it, may be far from the real one.", "Every transition is moved up by 0.19 eV, which makes the least direct gap 0.68 eV, as in HSE06. The band gap in HSE06 is 0.62 eV, and without phonons nothing is absorbed between the two.", "The transition across r²SCAN+rVV10's least direct gap, at a point near k = (0, 0.45, 0), is allowed: its Kane energy 2|p|²/m is 3.66 eV, as a mean over polarisations (0.00 along a, 11 along b and 0.00 along c).", "Some polarisation reaches 1 per μm at 0.70 eV, and at 0.89 eV all of them do, a spread of 0.19 eV. By axis, it is first reached at 0.89 eV along a, 0.70 eV along b and 0.86 eV along c.", "Up to 8 eV, the mean ε₂, smoothed by 0.1 eV, has peaks of 54 at 1.8 eV and 4.1 at 7.5 eV.", "Light of 589 nm lies above the direct gap, so the index there is the real part of a complex one, which we haven't tested and which can change fast with the wavelength. The mean index doesn't rise from 656 nm to 486, where it is 5.97 and 3.10, so it has no Abbe number.", "Sunlight (AM1.5G) offers 61.5 mA/cm² above the band gap of 0.62 eV, of which a film 500 nm thick on a mirror, with no reflection at its front, absorbs 57.3 by direct transitions. With only the radiative loss of a perfect absorber with that gap, a film's efficiency would be 18.3%.", "Spin–orbit coupling, which is left out, narrows the least direct gap by 0.28 eV, and may move the onsets by as much. A solar cell's efficiency could be far from this one.", "The onsets share the error of HSE06's gap. In our tests on 27 semiconductors to which it gave under 1 eV, HSE06 missed the measured gap by 0.2 eV on average.", "The remaining notes are on the crystal's structure and ground state.", "In r²SCAN+rVV10, a gap as narrow as this crystal's is often half the real one, or less."]}, "run_times": {"this_property": ["HSE06 single point with band energies (10 atoms, 64 k-points, bands at 8 k-points): 37 s on 16 vCPUs (AMD EPYC).", "r²SCAN+rVV10 single point with independent-particle optics (10 atoms, 120 k-points, 134 bands, k·p interpolation between the k-points): 95 s on 4 vCPUs (AMD EPYC).", "r²SCAN+rVV10 single point with independent-particle optics (10 atoms, 120 k-points, 1 k-point for the optics, 19 empty bands): 43 s on 4 vCPUs (AMD EPYC).", "Together these used 19 vCPU-minutes."]}}